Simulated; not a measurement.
{"formula": "SbBO3", "space_group": "Cc", "property": "Pockels effect", "method": {"name": "r²SCAN perturbation theory for χ⁽²⁾, the Raman tensors and the Born charges, and r²SCAN+rVV10 finite displacements for the vibrations at Γ, in a clamped cell at 0 K and at low optical frequency", "program": "The DFT code, with our own scripts for combining those by Veithen, Gonze and Ghosez's formula", "known_error": "In our tests on ten bulk crystals with gaps over 1.5 eV in r²SCAN, a main entry was typically 16% from the measured one and 0.6 to 1.3 times it, but three or four times off against films of AlN and GaN, and other entries were rougher."}, "notes": ["r is in Voigt's notation, with x along a, y along b and z normal to both. Symmetry gives the entries that aren't listed, and all change sign in the inverted crystal.", "Each largest value is over all polarisations of the light and directions of the field. The field's sense, which isn't given, is the one that makes r positive, and its parts' signs follow that.", "A field E changes the refractive index n by −n³rE/2.", "A direction in square brackets is a lattice vector's.", "The electrons' and the ions' parts are given for the six largest entries only.", "The values leave out spin–orbit coupling.", "The remaining notes are on the crystal's structure and ground state.", "The gap in r²SCAN+rVV10 is typically 20 to 30% too narrow, by our tests."], "values": {"largest_r_pm_per_V": 7.33, "largest_n3r_pm_per_V": 44.5, "largest_n3r_over_the_permittivity_along_the_field_pm_per_V": 6.87, "of_the_largest_r": {"light_polarised": "at θ = 21° from z and φ = 0° from x", "field": "at θ = 18° from z and φ = 0° from x", "electrons_part_pm_per_V": 2.24, "ions_part_pm_per_V": 5.09, "clamped_permittivity_along_the_field": 7.03, "vibrations_that_give_most": [{"frequency_cm-1": 354, "part_pm_per_V": 3.37, "kinetic_energy": "61% on O, 22% on Sb and 17% on B"}, {"frequency_cm-1": 167, "part_pm_per_V": 0.89, "kinetic_energy": "86% on O and 13% on Sb"}]}, "of_the_largest_n3r": {"light_polarised": "along [101]", "field": "at θ = 26° from z and φ = 0° from x", "refractive_index": 1.836, "r_pm_per_V": 7.19, "electrons_part_pm_per_V": 2.05, "ions_part_pm_per_V": 5.14, "vibrations_that_give_most": [{"frequency_cm-1": 354, "part_pm_per_V": 2.96, "kinetic_energy": "61% on O, 22% on Sb and 17% on B"}, {"frequency_cm-1": 167, "part_pm_per_V": 0.89, "kinetic_energy": "86% on O and 13% on Sb"}]}, "of_the_largest_n3r_over_the_permittivity": {"light_polarised": "at θ = 15° from z and φ = 180° from x", "field": "at θ = 18° from z and φ = 180° from x", "refractive_index": 1.807, "r_pm_per_V": 6.94, "electrons_part_pm_per_V": 2.4, "ions_part_pm_per_V": 4.54, "clamped_permittivity_along_the_field": 5.96, "vibrations_that_give_most": [{"frequency_cm-1": 354, "part_pm_per_V": 3.26, "kinetic_energy": "61% on O, 22% on Sb and 17% on B"}, {"frequency_cm-1": 316, "part_pm_per_V": 0.77, "kinetic_energy": "72% on O and 22% on Sb"}]}, "r_pm_per_V": {"r33": -7.13, "r51": -3.64, "r13": -3.43, "r23": -2.89, "r42": -2.12, "r21": -1.79, "r62": -0.88, "r53": -0.51, "r31": 0.24, "r11": 0.12}, "electrons_parts_pm_per_V": {"r33": -2.4, "r51": -1.01, "r13": -0.87, "r23": -0.32, "r42": -0.37, "r21": -1.02}, "ions_parts_pm_per_V": {"r33": -4.73, "r51": -2.63, "r13": -2.56, "r23": -2.57, "r42": -1.74, "r21": -0.77}, "refractive_indices_for_light_polarised": {"along z": 1.799, "along a": 1.93, "along b": 1.947}}, "structure": {"cell": {"a": 4.904, "b": 8.783, "c": 6.389, "beta": 96.12}, "sites": [["Sb", "4a", 0, 0.1587, 0], ["B", "4a", 0.0065, 0.473, 0.8324], ["O", "4a", 0.0665, 0.3219, 0.7949], ["O", "4a", 0.1972, 0.4188, 0.2935], ["O", "4a", 0.2555, 0.0073, 0.894]], "relaxed_in": "r²SCAN+rVV10", "starting_structure": "a calculated one from the Alexandria database"}, "ground_state": {"method": "r²SCAN+rVV10", "program": "dft", "energy_above_hull_meV_per_atom": 93, "magnetic_order": "none"}, "notes_on_the_results": {"notes": ["The electrons' response keeps r²SCAN's own gap, which is about 4.1 eV on its k-mesh, though a mesh can miss the band edges. The cell is clamped, as above its acoustic resonances, so the part that a piezoelectric strain adds is left out.", "The remaining notes are on the crystal's structure and ground state.", "Another structure of this formula, one built by analogy with a form of BiBO₃, in space group P2_1/c, lies 59 meV per atom below the crystal."]}, "run_times": {"this_property": ["r²SCAN DFPT Raman tensors and χ⁽²⁾ with their ground state (10 atoms, 48 k-points, further k-points of its own for the field's response): 50 s on 16 vCPUs (Intel Xeon).", "r²SCAN+rVV10 finite-difference Γ-point phonons with their ground state (10 atoms, 75 k-points): 33 s on 16 vCPUs (AMD EPYC).", "r²SCAN DFPT permittivity and Born charges with their ground state (10 atoms, 75 k-points, further k-points of its own for the field's response): 9 s on 16 vCPUs (AMD EPYC).", "Together these used 25 vCPU-minutes."]}}